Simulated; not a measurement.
{"formula": "AmPd2Au3", "space_group": "P6/mmm", "property": "Mössbauer parameters", "of": {"nucleus": "197Au"}, "method": {"name": "r²SCAN", "program": "dft", "known_error": "Those of linear gold(I) were 11 to 38% too small, and those of square-planar gold(III) up to 1.9 mm/s off, most of all where the measured one is near zero. These runs use the DFT code's usual PAW data, as the ground state did."}, "notes": ["The hyperfine field rests on the calculated magnetic order, leaves out its orbital and dipolar parts, which can be as large, and isn't given as a value. It has hardly been tested at this nucleus, and may be several times off.", "Spin–orbit coupling is left out, which can move the gradients at and beside Am and Au. In our tests it moved some heavy elements' by next to nothing, and Bi's in Bi₂Se₃ by over half.", "The gradients are those of the magnetic state, whose order, uneven filling of the orbitals or slight distortion can give a site a gradient or an asymmetry that the structure's symmetry forbids.", "Where the asymmetry is near 1, the signs and Vzz's axis say little.", "The remaining notes are on the crystal's structure and ground state.", "Nearly all the compounds of Am from which the hull is built are copies of like elements' compounds, so a missing competing phase is likelier than usual.", "A partly filled 5f shell has several states in r²SCAN, and a calculation can end in one that is up to 0.1 eV per atom above the lowest, with another gap and another ranking of the magnetic orders. In our tests, r²SCAN's volumes for metals with moments on americium ran from 4 to 15% too large. In our tests against measurement, r²SCAN bound trivalent americium too weakly, by about 0.8 eV for each Am atom, and tetravalent by 0.4. So it can make americium divalent where it really isn't.", "The ground state's moments on americium are the spins alone, without the orbital moments that spin–orbit coupling brings. In trivalent americium, the usual kind, the orbital moment cancels the spin, so americium may really have no moment.", "DFT can miss strong correlation in the 5f bands of americium, so the real states at the Fermi level may be quite different.", "r²SCAN can give a metal moments that are too large, or that the real one lacks, and can choose the wrong order."], "caution": "The crystal's structure or ground state is in some doubt; see the notes after the results.", "values": {"sites": {"Au": {"isomer_shift_mm_per_s": null, "quadrupole_splitting_mm_per_s": -2.86, "Vzz_1e21_V_per_m2": -23.7, "asymmetry": 0.94, "Vzz_axis": "at right angles to c", "contact_hyperfine_field_T": null}}}, "structure": {"cell": {"a": 5.482, "c": 4.55}, "sites": [["Am", "1a", 0, 0, 0], ["Pd", "2c", "1/3", "2/3", 0], ["Au", "3g", 0.5, 0, 0.5]], "relaxed_in": "r²SCAN", "starting_structure": "a guess, made by putting other elements into another crystal's structure, with its cell estimated from like compounds, by learned potentials and a fit to DFT's volumes"}, "ground_state": {"method": "r²SCAN", "program": "dft", "energy_above_hull_meV_per_atom": 0, "magnetic_order": "antiferromagnetic", "kind_of_order_is_decided_in_this_method": false}, "notes_on_the_results": {"notes": ["The parameters are for atoms at rest. Velocities are for the γ ray of 77.3 keV. The splitting has the sign of eQVzz, for the ground level's tabulated quadrupole moment Q of +547 mb (Stone, IAEA, INDC(NDS)-0833, 2021).", "At Au the isomer shift comes out as +2.08 mm/s.", "At Au the calculation gives a contact hyperfine field of zero.", "By Löwdin's projections in the DFT code, Au's d orbitals hold 9.68 electrons, and dxy + dx²−y² − (dxz + dyz)/2 − dz² is +0.03, with z along the axis of Vzz. These counts move charge from anions to cations, so they compare only between sites with like neighbours, and to about 0.03 electron. A positive imbalance makes Vzz more positive, but uneven p orbitals, which aren't counted, often outweigh it.", "The isomer shift is against a source in Pt, from the density at the nucleus by a straight line that is fitted to the measured shifts of 12 sites. It misses those by nearly a fifth of their range, so the shift isn't given as a value.", "The remaining notes are on the crystal's structure and ground state.", "The magnetic order is undecided, since the lowest states are too close to rank with confidence.", "Spin–orbit coupling takes the ground state's density of states at the Fermi level from 0.67 to 0.83 per eV per atom. So large a change may come from a sharp peak, and is then unreliable."]}, "run_times": {"this_property": ["r²SCAN single point with electric field gradients (12 atoms, 768 k-points, spin-polarised): 2.8 min on 16 vCPUs (Intel Xeon).", "r²SCAN single point with electric field gradients on a coarser k-mesh as a check (12 atoms, 360 k-points, spin-polarised): 85 s on 16 vCPUs (Intel Xeon).", "r²SCAN single point (12 atoms, 600 k-points, spin-polarised): 64 s on 16 vCPUs (Intel Xeon).", "Together these used 85 vCPU-minutes."]}}